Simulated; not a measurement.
{"formula": "La2Pd4AgAl3", "space_group": "P-4m2", "property": "orbital make-up of the electronic states", "method": {"name": "r²SCAN, with Löwdin's projections of the states", "program": "our DFT code", "known_error": "In our tests on 61 crystals, our DFT code and VASP agreed within 0.05 eV on a centre and 1 point on a share nine times in ten, but another choice of orbitals often changes a share by 10 to 60% of itself, and typically moves a centre by 0.1 eV, or by 0.3 for an early metal's d and 0.7 for a metal's p."}, "notes": ["Our DFT code projects the states on free atoms' orbitals, made orthogonal by Löwdin's method, and our own script averages over energy, so counts and shares are approximate.", "A shell's centre is the mean energy of the middle 80% of its filled states, over all its element's atoms, and its marks are the means around their 10% and 90% points. Its count includes its share of the bonds, so a formally empty shell has one too.", "Energies are from the Fermi level, and states are counted down to −12 eV, or −17 for La 5d and Al 3p. A shell may have gaps between its marks, so its centre is a mean and needn't be a level. Weight in a distant band can pull a mark far out, and the centre too.", "Densities of states are of both spins, and are converged to about 5%, except beside narrow peaks and in dips. Those at the Fermi level are averaged over about 0.1 eV, so beside a steep edge they take in its tail.", "The rest of the states lies in shells that aren't named, such as most elements' outer s, or in no orbital, as between the atoms. Most metals' empty p shells aren't projected on, so their neighbours' counts and shares take in part of that weight.", "The d shell of La is wide enough to take in part of the neighbours' states, so its weight in the filled states and at the Fermi level can be too high.", "The f shell of La is empty in the free atom, so its count is mixed in from other states, and its weight in the filled states and at the Fermi level depends much on the projection."], "values": {"filled_shells": {"La 5d": {"electrons_per_atom": 2.0, "centre_eV": -2.43, "lower_mark_eV": -5.8, "upper_mark_eV": -0.2}, "La 4f": {"electrons_per_atom": 0.2, "centre_eV": -1.97, "lower_mark_eV": -4.7, "upper_mark_eV": -0.2}, "Pd 4d": {"electrons_per_atom": 9.3, "centre_eV": -3.49, "lower_mark_eV": -4.9, "upper_mark_eV": -2.3}, "Ag 4d": {"electrons_per_atom": 9.8, "centre_eV": -5.04, "lower_mark_eV": -5.6, "upper_mark_eV": -2.9}, "Al 3p": {"electrons_per_atom": 2.1, "centre_eV": -2.64, "lower_mark_eV": -5.1, "upper_mark_eV": -0.3}}, "states_at_the_fermi_level_per_eV_per_atom": 0.55, "mean_states_per_eV_per_atom_in_ranges_from_the_fermi_level": {"−1.5 to 0 eV": 0.44, "−0.3 to 0 eV": 0.59, "0 to 0.3 eV": 0.58, "0 to 1.5 eV": 0.61}, "shares_at_the_fermi_level_percent": {"Al 3p": 35, "La 5d": 30, "Pd 4d": 15, "La 4f": 3, "Ag 4d": 1, "the rest": 15}, "states_at_the_fermi_level_per_eV_per_atom_of_its_element": {"La 5d": 0.82, "La 4f": 0.093, "Pd 4d": 0.21, "Ag 4d": 0.057, "Al 3p": 0.65}}, "structure": {"cell": {"a": 4.363, "c": 10.546}, "sites": [["La", "2g", 0, 0.5, 0.2492], ["Pd", "1a", 0, 0, 0], ["Pd", "1b", 0.5, 0.5, 0], ["Pd", "2g", 0, 0.5, 0.6482], ["Ag", "1c", 0.5, 0.5, 0.5], ["Al", "1d", 0, 0, 0.5], ["Al", "2g", 0, 0.5, 0.8848]], "relaxed_in": "r²SCAN", "starting_structure": "a calculated one from the Alexandria database"}, "ground_state": {"method": "r²SCAN", "program": "our DFT code", "energy_above_hull_meV_per_atom": 48, "magnetic_order": "none"}, "notes_on_the_results": {"notes": ["Within 1.5 eV of the Fermi level the density of states, per eV and atom and averaged over about 0.1 eV, is highest (0.77) at +0.70 eV. Within 1.5 eV of the Fermi level it is lowest (0.33) at the lower end of that range."]}, "run_times": {"this_property": ["Our DFT code, r²SCAN single point with density of states (10 atoms, 256 k-points, 1,575-point k-mesh for the density of states): 24 s on 16 vCPUs (AMD EPYC)."]}}